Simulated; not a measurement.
{"formula": "AgGaCr2O8·2H2O", "space_group": "P-1", "property": "band gap", "method": {"name": "HSE06, without phonons or spin–orbit coupling, but for the values that name the coupling", "program": "dft", "known_error": "We have no test on chromates, and in our tests on 35 oxides of other early transition metals with wide gaps, HSE06 lay 1.0 eV above the measured edge of absorption on average."}, "notes": ["The chromate ion also absorbs light below this gap, by an excitation within the ion, so the gap is no edge of absorption.", "Coordinates of k are in the reciprocal axes of the conventional cell."], "structure": {"cell": {"a": 5.423, "b": 5.892, "c": 7.229, "alpha": 111.58, "beta": 90.4, "gamma": 116.31}, "sites": [["Ag", "1a", 0, 0, 0], ["Ga", "1b", 0, 0, 0.5], ["Cr", "2i", 0.4036, 0.7718, 0.1964], ["O", "2i", 0.1694, 0.3977, 0.5665], ["O", "2i", 0.2401, 0.0713, 0.7417], ["O", "2i", 0.2721, 0.486, 0.2281], ["O", "2i", 0.2837, 0.9813, 0.3377], ["O", "2i", 0.3138, 0.7028, 0.9624], ["H", "2i", 0.2358, 0.4702, 0.464], ["H", "2i", 0.2551, 0.5367, 0.7072]], "relaxed_in": "r²SCAN", "starting_structure": "a calculated one from the Open Quantum Materials Database"}, "values": {"band_gap_eV": 2.69, "gap_type": "indirect", "valence_top_at": "zone-boundary point k = (0.5, 0, −0.5)", "conduction_bottom_at": "zone-boundary point k = (0.5, 0, 0)", "least_direct_gap_eV": 2.72, "least_direct_gap_at": "zone-boundary point k = (0.5, 0, 0)", "band_gap_with_spin_orbit_eV": 2.66}, "ground_state": {"method": "r²SCAN", "program": "dft", "energy_above_hull_meV_per_atom": 0, "band_gap_eV": 1.56, "magnetic_order": "none"}, "notes_on_the_results": {"notes": ["The gap with spin–orbit coupling is HSE06's, less the 0.03 eV that the coupling takes from the gap in r²SCAN on this structure."]}, "run_times": {"this_property": ["HSE06 single point with band energies (18 atoms, 60 k-points, bands at 6 k-points): 16 s on 16 vCPUs (AMD EPYC).", "r²SCAN+SOC single point with band energies (18 atoms, 60 k-points, with a search for the band edges over many further k-points): 10 s on 16 vCPUs (AMD EPYC).", "Together these used 6.9 vCPU-minutes.", "Of these, the runs added for a study of the band edges with spin–orbit coupling (methods run: r²SCAN+SOC) used 2.7 vCPU-minutes.", "A calculation may also rest on runs that weren't added for it."]}}